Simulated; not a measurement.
{"material": "amorphous SiO₂/largely crystalline HfO₂ with an oxide layer of 75% Ti and 25% Tb", "family": "dipole layers between amorphous silica and largely crystalline hafnia", "design": {"dopant": "Tb", "codopant": "Ti", "share": 75}, "added_cations_1e14_per_cm2": {"Tb": 1.81, "Ti": 5.44}, "method": "Learned potentials made this structure. NEP89 quenched the two films, and PET-MAD relaxed them, and then, with every mass set to 25 u, melted the middle of the stack at 5000 K, held it at 3200 K for 4.5 ps, cooled it to 1400 K in 9 ps and then to 100 K, and relaxed it. r²SCAN in our DFT code at 500 eV (PAW, Γ point, dipole correction) then relaxed it for up to 12 steps, towards 0.12 eV/Å. Atoms tagged 0 stayed where the potentials put them, and those tagged 2 moved as one body. The undoped stacks' and crystalline oxides' values were calculated beforehand in our DFT code, with the same PAW files. A threshold shift is the vacuum step of a blank, which is the same stack with a layer of HfO₂, less this stack's. The learned potential is poor for open 4f shells, so it melted Y in place of Tb, and only the DFT relaxation tells the two apart. There Tb is trivalent, with its 4f electrons held in the core, so their levels are left out of the gap.", "check_against_measurements": "This method missed its check: for six elements, differences between mean shifts were 0.32 V off, where 0.25 was allowed and predicting no change gives 0.44. That supports a large change's direction, and not its size. The other quantities are unchecked. No measured shift was compared for Tb. Measured with Ti alone, in other stacks: about +0.25 V for 1 nm of its oxide (Maeng et al., Applied Physics Letters 96, 082905, 2010).", "limits": "There is no silicon channel, gate metal or fixed charge, and the layer was put at the interface by hand. The potentials have no explicit long-range electrostatics. PET-MAD's energies favour large dipoles more than r²SCAN's do, so it probably exaggerates differences between layers. The slab's free faces can set its gap. The melt's height is fixed by an assumed volume for each oxide, which the added thickness mostly repeats.", "note": "This is one small glass. Its step scatters from glass to glass by 0.6 to 1.2 V, depending on the layer, so only the mean of many is a prediction. A state's shares are as our DFT code divides it among the atoms, and another division would give other shares.", "caution": "Some of these results are doubtful; see the notes after them.", "zero_of_the_shifts": "The blank only adds HfO₂ to HfO₂, which should shift nothing, yet its vacuum step lies 0.26 ± 0.05 V from that of the stack with no layer, for an unknown cause. So the zero of these shifts is unsure by about that much, and those from the blank were mostly more negative than the measured ones. This layer's mean shift is negative from the blank and positive from the stack with no layer, so the calculation doesn't show which way it moves a threshold.", "threshold_shift_of_all_cells_V": {"mean": -0.127, "standard_error": 0.06, "cells": 128, "mean_from_the_stack_with_no_layer": 0.138}, "r2SCAN": {"vacuum_step_hafnia_less_silica_eV": -0.526, "slab_gap_eV": 2.727, "highest_filled_state_shares": {"Si": 0.0, "O": 0.95, "Hf": 0.04, "Ti": 0.0, "Tb": 0.0}, "lowest_empty_state_shares": {"Si": 0.01, "O": 0.19, "Hf": 0.02, "Ti": 0.78, "Tb": 0.0}, "threshold_shift_V": -1.391, "largest_force_left_eV_per_angstrom": 0.065, "dopants": {"Tb": {"effective_coordination_number": 4.99, "oxygen_bond_angstrom": 2.267, "share_of_its_oxygens_on_Si": 0.09, "share_of_its_oxygens_on_Hf": 0.91}, "Ti": {"effective_coordination_number": 4.04, "oxygen_bond_angstrom": 1.863, "share_of_its_oxygens_on_Si": 0.33, "share_of_its_oxygens_on_Hf": 0.71}}, "Si_O_Si_bridges": 42, "oxygens_on_one_Si": 12, "O_O_bonds": 0}, "structure_from_the_learned_potentials": {"cell_angstrom": [10.5, 10.5, 29.0], "elements": "Si Si O O Si O Si O O O O O Si O O O Si O O O O Si O O Si O O O O O Si O O O O O O Si O O Si O O O Si O O O O O O Si O Si O O O Si O Si Si O Si Si Si Si Si O Si O Si O O O O Hf O Hf O O Hf O O Hf Hf Hf O Hf Hf O Hf O O O O O O O O Hf Hf O O O Hf Hf O Hf O O O O O Hf O O Hf Hf O O O Hf O O O O O Hf O O O Hf Hf O O O O Hf Hf Hf O O O O O Ti O O Ti Ti Ti Ti Tb O O O O O O O O Ti O O O O Tb", "tags": "11101100101010010100111100111001100011101110011100100000011110100000011022212222111112112111122221212221221222112112221111211121112221221121212111111111111111111111111", "positions_angstrom": [[2.2, 9.777, 12.245], [0.183, 4.084, 11.881], [9.472, 7.783, 9.98], [8.092, 8.083, 7.794], [0.164, 2.716, 9.144], [7.635, 9.323, 14.618], [3.524, 4.917, 7.82], [3.116, 3.634, 6.875], [2.953, 9.861, 10.825], [4.098, 6.416, 5.328], [5.053, 2.304, 14.299], [0.769, 2.7, 5.899], [10.3, 1.165, 11.649], [2.774, 8.664, 6.298], [2.64, 6.227, 7.461], [7.531, 1.038, 9.754], [5.498, 5.743, 5.96], [0.15, 3.971, 10.232], [1.29, 6.825, 5.372], [4.812, 10.078, 5.892], [3.856, 7.718, 9.571], [4.281, 3.581, 13.576], [2.103, 6.717, 14.785], [5.494, 9.769, 10.079], [6.309, 0.128, 6.086], [5.06, 5.32, 7.467], [4.678, 8.982, 12.968], [4.614, 5.045, 14.204], [3.454, 4.986, 9.456], [6.863, 2.955, 7.529], [2.055, 2.389, 6.855], [5.371, 2.272, 9.542], [3.893, 6.298, 11.804], [10.346, 6.828, 7.713], [1.585, 2.335, 8.413], [8.13, 5.674, 8.807], [2.708, 3.252, 13.712], [6.786, 10.466, 10.757], [6.098, 1.128, 11.83], [6.619, 6.899, 5.904], [9.428, 4.3, 14.318], [10.248, 1.427, 10.047], [7.846, 6.39, 11.374], [3.594, 10.123, 8.327], [2.75, 7.057, 6.067], [7.056, 3.837, 10.729], [5.768, 6.016, 9.968], [7.633, 9.191, 11.315], [6.418, 1.572, 5.327], [9.166, 7.465, 5.472], [8.948, 0.763, 12.399], [3.431, 10.082, 6.721], [10.021, 4.987, 5.962], [7.791, 7.989, 6.187], [2.642, 0.963, 6.357], [6.151, 4.342, 5.353], [6.517, 0.387, 7.671], [4.194, 6.25, 10.236], [0.684, 10.338, 12.054], [3.985, 9.328, 9.694], [5.866, 2.707, 11.052], [9.66, 3.036, 7.882], [7.217, 5.409, 10.208], [9.029, 7.041, 8.633], [10.364, 6.546, 6.102], [6.956, 3.012, 5.896], [6.589, 1.735, 8.557], [8.534, 3.008, 5.5], [9.867, 3.431, 6.307], [9.253, 4.09, 12.704], [8.593, 7.843, 11.336], [7.341, 9.453, 5.634], [6.026, 7.396, 23.667], [8.418, 9.145, 21.66], [3.219, 0.395, 23.614], [3.683, 5.663, 19.288], [5.697, 2.146, 21.856], [9.835, 0.392, 22.145], [6.026, 0.396, 23.667], [3.169, 9.146, 21.658], [5.528, 2.218, 19.055], [10.052, 3.842, 20.04], [2.0, 6.996, 19.1], [8.668, 2.208, 19.49], [5.232, 9.092, 19.231], [7.17, 9.145, 23.244], [9.849, 7.407, 20.038], [9.216, 7.158, 16.449], [4.584, 7.396, 22.14], [9.594, 8.03, 12.576], [8.797, 9.031, 19.465], [9.613, 0.39, 20.03], [2.05, 8.279, 12.859], [5.697, 5.645, 21.855], [3.168, 2.147, 21.658], [0.777, 0.392, 23.67], [3.168, 5.649, 21.658], [3.62, 6.008, 17.26], [8.467, 3.896, 23.619], [2.302, 7.55, 17.137], [1.922, 5.643, 23.245], [6.026, 3.897, 23.669], [0.447, 9.144, 21.857], [7.108, 7.927, 19.617], [7.171, 5.645, 23.246], [1.922, 2.143, 23.245], [3.603, 8.997, 18.067], [7.171, 2.144, 23.246], [0.776, 3.894, 23.673], [3.217, 3.895, 23.613], [2.854, 0.413, 13.274], [4.504, 7.396, 20.072], [8.418, 2.146, 21.661], [9.328, 9.737, 13.824], [10.28, 0.733, 14.832], [3.218, 7.396, 23.616], [9.834, 7.393, 22.146], [4.585, 3.896, 22.141], [9.151, 8.763, 17.562], [0.517, 6.472, 17.169], [9.616, 2.294, 17.747], [0.331, 5.776, 19.081], [0.446, 5.643, 21.858], [2.347, 1.534, 15.848], [7.16, 3.63, 19.585], [4.771, 0.442, 20.021], [0.446, 2.144, 21.86], [9.112, 2.031, 15.926], [4.307, 3.699, 19.945], [1.917, 4.494, 19.042], [0.778, 7.393, 23.67], [1.923, 9.142, 23.244], [9.834, 3.893, 22.146], [4.593, 1.081, 17.505], [8.467, 7.396, 23.62], [8.467, 0.394, 23.618], [6.187, 9.138, 17.43], [7.385, 5.749, 19.575], [4.586, 0.397, 22.142], [3.762, 7.112, 13.61], [5.696, 9.146, 21.854], [1.92, 0.907, 18.596], [8.418, 5.647, 21.66], [7.318, 1.222, 16.012], [7.141, 1.024, 19.036], [6.274, 8.66, 15.756], [8.794, 5.808, 18.194], [0.635, 2.475, 12.265], [2.789, 0.14, 17.287], [4.748, 0.165, 13.465], [5.608, 1.715, 16.046], [1.548, 2.011, 14.424], [1.758, 2.551, 19.862], [5.11, 10.355, 15.166], [10.291, 8.222, 14.93], [0.877, 5.426, 12.468], [8.195, 3.724, 15.173], [4.835, 7.542, 15.274], [4.779, 3.399, 12.005], [9.757, 5.844, 14.668], [5.687, 3.252, 17.071], [0.609, 6.951, 13.75], [7.238, 6.959, 16.045], [0.128, 3.294, 14.907], [1.822, 9.364, 16.431], [5.739, 5.668, 18.569], [5.562, 5.466, 16.343]]}, "structure_after_r2SCAN": {"cell_angstrom": [10.5, 10.5, 29.0], "elements": "Si Si O O Si O Si O O O O O Si O O O Si O O O O Si O O Si O O O O O Si O O O O O O Si O O Si O O O Si O O O O O O Si O Si O O O Si O Si Si O Si Si Si Si Si O Si O Si O O O O Hf O Hf O O Hf O O Hf Hf Hf O Hf Hf O Hf O O O O O O O O Hf Hf O O O Hf Hf O Hf O O O O O Hf O O Hf Hf O O O Hf O O O O O Hf O O O Hf Hf O O O O Hf Hf Hf O O O O O Ti O O Ti Ti Ti Ti Tb O O O O O O O O Ti O O O O Tb", "tags": "11101100101010010100111100111001100011101110011100100000011110100000011022212222111112112111122221212221221222112112221111211121112221221121212111111111111111111111111", "positions_angstrom": [[2.317, 9.875, 12.212], [0.333, 4.173, 11.796], [9.504, 7.795, 9.955], [8.092, 8.083, 7.794], [0.179, 2.754, 9.128], [7.859, 9.411, 14.456], [3.524, 4.917, 7.82], [3.116, 3.634, 6.875], [3.047, 9.937, 10.79], [4.098, 6.416, 5.328], [5.224, 2.431, 14.22], [0.769, 2.7, 5.899], [10.401, 1.262, 11.63], [2.774, 8.664, 6.298], [2.64, 6.227, 7.461], [7.574, 1.067, 9.723], [5.498, 5.743, 5.96], [0.223, 4.044, 10.155], [1.29, 6.825, 5.372], [4.812, 10.078, 5.892], [3.932, 7.739, 9.532], [4.432, 3.691, 13.5], [2.357, 6.763, 14.668], [5.564, 9.791, 10.04], [6.309, 0.128, 6.086], [5.06, 5.32, 7.467], [4.818, 9.1, 12.868], [4.838, 5.149, 14.087], [3.466, 5.003, 9.45], [6.863, 2.955, 7.529], [2.055, 2.389, 6.855], [5.4, 2.298, 9.541], [3.95, 6.348, 11.765], [10.346, 6.828, 7.713], [1.585, 2.335, 8.413], [8.13, 5.674, 8.807], [2.86, 3.385, 13.623], [6.846, 10.488, 10.728], [6.179, 1.165, 11.798], [6.619, 6.899, 5.904], [9.623, 4.427, 14.232], [10.261, 1.479, 10.036], [7.863, 6.453, 11.373], [3.594, 10.123, 8.327], [2.75, 7.057, 6.067], [7.158, 3.847, 10.714], [5.799, 5.985, 9.954], [7.716, 9.243, 11.295], [6.418, 1.572, 5.327], [9.166, 7.465, 5.472], [9.064, 0.873, 12.405], [3.431, 10.082, 6.721], [10.021, 4.987, 5.962], [7.791, 7.989, 6.187], [2.642, 0.963, 6.357], [6.151, 4.342, 5.353], [6.517, 0.387, 7.671], [4.235, 6.266, 10.202], [0.79, 10.423, 12.026], [4.05, 9.345, 9.674], [5.955, 2.743, 11.022], [9.66, 3.036, 7.882], [7.259, 5.429, 10.222], [9.029, 7.041, 8.633], [10.364, 6.546, 6.102], [6.956, 3.012, 5.896], [6.589, 1.735, 8.557], [8.534, 3.008, 5.5], [9.867, 3.431, 6.307], [9.411, 4.215, 12.623], [8.659, 7.884, 11.327], [7.341, 9.453, 5.634], [6.457, 7.522, 23.473], [8.849, 9.271, 21.465], [3.649, 0.521, 23.42], [4.082, 5.766, 19.108], [6.128, 2.272, 21.662], [10.266, 0.518, 21.951], [6.456, 0.522, 23.473], [3.6, 9.273, 21.463], [5.936, 2.344, 18.899], [10.482, 3.951, 19.848], [2.402, 7.093, 18.945], [9.068, 2.335, 19.319], [5.608, 9.206, 19.072], [7.6, 9.271, 23.05], [10.269, 7.55, 19.84], [9.555, 7.24, 16.363], [5.015, 7.522, 21.946], [9.722, 8.089, 12.506], [9.201, 9.167, 19.291], [10.029, 0.528, 19.837], [2.204, 8.373, 12.798], [6.128, 5.771, 21.661], [3.599, 2.273, 21.464], [1.207, 0.518, 23.476], [3.599, 5.775, 21.464], [3.999, 6.092, 17.083], [8.897, 4.023, 23.425], [2.689, 7.631, 16.972], [2.352, 5.769, 23.051], [6.456, 4.023, 23.474], [0.877, 9.27, 21.663], [7.513, 8.052, 19.442], [7.602, 5.771, 23.051], [2.352, 2.269, 23.051], [3.979, 9.097, 17.902], [7.601, 2.271, 23.051], [1.207, 4.02, 23.479], [3.647, 4.021, 23.419], [2.973, 0.516, 13.224], [4.925, 7.495, 19.882], [8.849, 2.273, 21.466], [9.583, 9.82, 13.751], [10.544, 0.834, 14.744], [3.649, 7.522, 23.422], [10.264, 7.519, 21.951], [5.016, 4.023, 21.947], [9.527, 8.896, 17.383], [0.892, 6.584, 17.024], [9.962, 2.45, 17.553], [0.74, 5.873, 18.927], [0.877, 5.77, 21.664], [2.632, 1.662, 15.735], [7.563, 3.762, 19.449], [5.184, 0.564, 19.841], [0.876, 2.27, 21.666], [9.358, 2.152, 15.786], [4.711, 3.817, 19.766], [2.328, 4.591, 18.834], [1.208, 7.519, 23.476], [2.353, 9.268, 23.05], [10.264, 4.019, 21.952], [4.907, 1.208, 17.374], [8.898, 7.522, 23.426], [8.898, 0.52, 23.424], [6.564, 9.288, 17.289], [7.753, 5.875, 19.422], [5.016, 0.523, 21.948], [3.985, 7.197, 13.544], [6.127, 9.272, 21.66], [2.25, 0.933, 18.409], [8.849, 5.774, 21.466], [7.592, 1.298, 15.81], [7.55, 1.164, 18.83], [6.583, 8.736, 15.635], [9.172, 5.906, 18.047], [0.781, 2.566, 12.175], [3.155, 0.209, 17.107], [4.887, 0.267, 13.404], [5.894, 1.822, 15.914], [1.764, 2.09, 14.344], [2.179, 2.632, 19.664], [5.325, 10.456, 15.07], [10.58, 8.32, 14.808], [1.049, 5.516, 12.347], [8.39, 3.891, 15.112], [5.132, 7.634, 15.151], [4.864, 3.472, 11.926], [10.008, 5.954, 14.582], [6.056, 3.338, 16.956], [0.853, 7.036, 13.632], [7.568, 7.084, 15.929], [0.319, 3.403, 14.771], [2.256, 9.426, 16.18], [6.134, 5.769, 18.384], [5.953, 5.527, 16.164]]}, "notes_on_the_results": {"known_limit": "Where our DFT code holds a lanthanide's 4f shell in the core, it uses pslibrary's PAW files with an added f projector. That projector was set by agreement with VASP, so a repeat in VASP isn't wholly independent. "}, "run_times": ["melt and quench of 2 cells with the learned potential PET-MAD, 64 runs (167 atoms): 2,082 to 5,155 s each on 4 vCPUs (AMD EPYC, Intel Xeon).", "r²SCAN relaxation in our DFT code, 128 runs (167 atoms): 120 to 1,335 s each on 16 vCPUs (AMD EPYC, Intel Xeon).", "HSE06 single point in our DFT code, 4 runs (167 atoms): 457 to 1,070 s each on 16 vCPUs (AMD EPYC, Intel Xeon)."]}